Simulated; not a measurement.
{"formula": "Ba4Zr3TiO12", "space_group": "I4mm", "property": "large polarons", "method": {"name": "r²SCAN, by Fröhlich's model and Feynman's solution of it, from the band masses, the Born charges and the vibrations at Γ", "program": "dft", "known_error": "In our tests on six simple semiconductors and halides, the electrons' coupling lay within 20% of the value that follows from measurements in five (listed by Devreese, arXiv:cond-mat/0004497) and was half of it in CuCl (whose measured phonon we took from memory), and holes, edges of d or f bands and compounds of Pb, Bi or Po weren't tested."}, "notes": ["Masses are in electron masses, at the polar phonons' energy from each band edge, and α is the Fröhlich coupling. The model leaves out short-range forces, which can trap a carrier whatever its α.", "The remaining notes are on the crystal's structure and ground state.", "In a wide-gap oxide of Ti, V, Nb, Ta, Mo or W, the gap in r²SCAN is typically 0 to 15% below the measured edge of absorption, by our tests."], "caution": "Some of these results are doubtful; see the notes after them.", "structure": {"cell": {"a": 8.302, "c": 8.323}, "sites": [["Ba", "8c", 0.2495, 0.2495, 0], ["Zr", "2a", 0, 0, 0.2465], ["Zr", "4b", 0, 0.5, 0.2521], ["Ti", "2a", 0, 0, 0.7446], ["O", "2a", 0, 0, -0.0012], ["O", "2a", 0, 0, 0.5141], ["O", "4b", 0, 0.5, 0.0032], ["O", "8d", 0.2421, 0, 0.7533], ["O", "8d", 0.25, 0, 0.2558]], "relaxed_in": "r²SCAN", "starting_structure": "an ordered model of a disordered alloy, made by putting other elements into a structure from the Materials Project or the Crystallography Open Database and relaxing it with the learned potential PET-OMat"}, "values": {"electron_frohlich_coupling": null, "electron_polaron_binding_meV": null, "electron_polaron_mass_m_e": null, "hole_frohlich_coupling": null, "hole_polaron_binding_meV": null, "hole_polaron_mass_m_e": null, "mean_longitudinal_polar_phonon_meV": null}, "ground_state": {"method": "r²SCAN", "program": "dft", "energy_above_hull_meV_per_atom": 10, "magnetic_order": "none"}, "notes_on_the_results": {"notes": ["A vibration at Γ is imaginary, at 68i cm⁻¹, so the crystal would distort. That vibration's kinetic energy is 43% O, 28% Zr and 25% Ti.", "ε∞ is 4.77. What follows is for the undistorted crystal, and leaves out any vibration that stays imaginary with the long wave's own field. By the others, 1/ε∞ − 1/ε₀, as a mean over directions, is 0.224, which is over 1/ε∞, as it can be only in an unstable crystal. The longitudinal polar modes that screen most lie between 19 and 86 meV. One mean stands for them only roughly. Of all this, only ε∞ counts as a value.", "Electrons: the conductivity mass is 0.76, and α uses ⟨√m⟩² = 0.86. Summed over the polar modes, α is 3.74, and with a mean phonon of 52 meV the length √(ħ/2mω) is 9.3 Å. The polaron is bound by 204 meV, and its mass is 2.1. With the band's anisotropy, the coupling is taken to add to the polaron's mass as α = 4.22 would in a round band. By direction and band, the masses run from about 0.56 to 3.1 or more, so one mass stands for them only roughly. None of these numbers for the electrons counts as a value, since the crystal would distort.", "Holes: the conductivity mass is 1.7, and α uses ⟨√m⟩² = 2.0, over 3 bands. Summed over the polar modes, α is 5.64, and with a mean phonon of 52 meV the length √(ħ/2mω) is 6.0 Å. The polaron is bound by 326 meV, and its mass is 14. With the band's anisotropy, the coupling is taken to add to the polaron's mass as α = 6.26 would in a round band. The bands' mixing, which is left out, would make the polaron heavier. By direction and band, the masses run from about 0.91 to 9.4 or more, so one mass stands for them only roughly. The polaron's binding and mass are unsure, since so strongly coupled a carrier may well trap itself and hop, which a large polaron's model doesn't describe. None of these numbers for the holes counts as a value, since the crystal would distort."]}, "run_times": {"this_property": ["r²SCAN DFPT Γ-point phonons, permittivity and Born charges with their ground state (20 atoms, 32 k-points, 32-point k-mesh for the density and further k-points of its own for the field's response): 47 s on 16 vCPUs (AMD EPYC).", "r²SCAN single point with band energies, 2 runs (20 atoms, 32 k-points, bands at 49 k-points): 12 to 13 s each on 16 vCPUs (AMD EPYC).", "Together these used 19 vCPU-minutes."]}}